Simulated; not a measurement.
{"formula": "FeNi2Pt6", "space_group": "P4_2/mnm", "property": "relaxed structure and formation energy", "method": {"name": "r²SCAN", "program": "our DFT code", "known_error": "On magnetic metals in our tests, it missed measured formation enthalpies by 0.08 eV per atom and volumes by 2% on average. Its competing phases and elements may have used any of our builds. Put on one zero, their energies agreed within 0.13 meV per atom in nine of ten, but about one magnetic run in fifty ended in another state."}, "notes": ["A learned potential took the relaxation's first steps, and DFT finished it. No distortion of lower symmetry was looked for, except any that an order of spins or orbitals brings, so the crystal may be unstable against one.", "The values with spin–orbit coupling rest on a further run, with no atom moved and the spins started along c. All the others leave it out. In our tests on six compounds, our DFT code and VASP differed by 0.01 eV per atom on average in the coupling's effect on the formation energy.", "The hull is built from a list of measured and predicted phases of these elements, in the same method. Most of those were relaxed by a learned potential and then loosely by DFT, which in a few left the potential's cell as it was.", "In our tests the cohesive energies of 22 transition metals missed by 0.4 eV per atom on average, and a compound carries its elements' errors in proportion.", "The states at the Fermi level are averaged over about 0.1 eV.", "A label such as Pt1 counts that element's sites, in the structure's order.", "The formation energy is relative to ferromagnetic bcc Fe, ferromagnetic fcc Ni and fcc Pt.", "r²SCAN puts the magnetic metals Cr, Fe and Co too low in energy beside many of their compounds, so one that has been made can seem unstable, most of all where that element is among its competing phases. In our tests, the formation energies of CoSb, Co₂P, Zr₂Co, HfCo₂, FeGe, FeSi and Cr₃Si lay about 0.1 to 0.2 eV per atom above measured ones, but those of Pt's alloys with Cr or Fe (CrPt₃, FePt, FePt₃ and Fe₃Pt) lay about as far below.", "r²SCAN can give a metal moments that are too large, or that the real one lacks, and can choose the wrong order."], "structure": {"cell": {"a": 8.076, "c": 3.877}, "sites": [["Fe", "2a", 0, 0, 0], ["Ni", "4f", 0.3292, 0.3292, 0], ["Pt", "4g", 0.3471, 0.6529, 0], ["Pt", "8i", 0.0046, 0.6754, 0]], "relaxed_in": "r²SCAN", "before_relaxation": {"source": "a calculated one from the Alexandria database", "space_group": "P4_2/mnm", "cell": {"a": 8.144, "c": 3.899}, "sites": [["Fe", "2a", 0, 0, 0], ["Ni", "4f", 0.3319, 0.3319, 0], ["Pt", "4g", 0.3443, 0.6557, 0], ["Pt", "8i", 0.0037, 0.6752, 0]]}}, "values": {"formation_energy_eV_per_atom": -0.212, "energy_above_hull_meV_per_atom": 12, "cohesive_energy_eV_per_atom": 5.55, "band_gap_eV": 0.0, "states_at_fermi_level_per_eV_per_atom": 0.6, "unenhanced_sommerfeld_coefficient_mJ_per_K2_per_mol_of_atoms": 1.41, "density_g_per_cm3": 17.65, "volume_Å3_per_atom": 14.05, "magnetic_order": "ferromagnetic", "kind_of_order_is_decided_in_this_method": true, "net_moment_μB_per_formula_unit": 7.13, "formation_energy_with_spin_orbit_eV_per_atom": -0.197, "band_gap_with_spin_orbit_eV": 0.0, "states_at_fermi_level_with_spin_orbit_per_eV_per_atom": 0.63, "dimensions_of_bonding": 3, "is_polar": false, "nearest_neighbours_Å": {"Fe–Pt": 2.61, "Ni–Pt": 2.62}, "neighbours": {"Fe": "8 Pt (4 at 2.61 and 4 at 2.62 Å) and 4 Ni at 2.75 Å [cuboctahedron]", "Ni": "10 Pt at 2.62 to 2.80 Å and 2 Fe at 2.75 Å [cuboctahedron]", "Pt1": "2 Fe at 2.61 Å, 4 Ni (2 at 2.62 and 2 at 2.80 Å) and 6 Pt (4 at 2.70 and 2 at 2.77 Å) [cuboctahedron]", "Pt2": "1 Fe at 2.62 Å, 3 Ni (2 at 2.67 and 1 at 2.70 Å) and 8 Pt at 2.70 to 2.83 Å [cuboctahedron]"}, "shortest_distances_of_other_pairs_Å": {"Fe–Fe": 3.88, "Ni–Ni": 3.88}, "lowest_mixture_of_other_formulas": [{"formula": "FeNi5Pt12", "space_group": "Cmmm", "share_of_atoms": 0.5, "formation_energy_eV_per_atom": -0.174, "structure_is_by_analogy": true}, {"formula": "FeNiPt4", "space_group": "Cmmm", "share_of_atoms": 0.5, "formation_energy_eV_per_atom": -0.264, "structure_is_by_analogy": true}], "energy_above_that_mixture_meV_per_atom": 7}, "notes_on_the_results": {"notes": ["The crystal lies 12 meV per atom above another structure of this formula, one built by analogy with a form of FeNi₂Pd₆, in space group Fmmm. That structure has a formation energy of −0.224 eV per atom and 14.0 Å³ per atom, and is listed with 9 atoms in its primitive cell. On its own mesh of k-points, that structure's gap is zero in r²SCAN.", "The relaxed crystal is itself among the listed phases, one from Alexandria."]}, "run_times": {"relaxation_and_ground_state": ["The learned potential PET-OMat, first guess at the structure, which DFT may not use (18 atoms): 8 s on 4 vCPUs (AMD EPYC).", "Our DFT code, r²SCAN single point, 6 runs (18 atoms): from 32 s (126 k-points, light settings) to 55 s (126 k-points, spin-polarised, light settings) on 4 vCPUs (Intel Xeon), summing to 4.4 min.", "Our DFT code, r²SCAN single point, 6 runs (spin-polarised): from 23 s (18 atoms, 126 k-points, light settings) to 2.7 min (72 atoms, 40 k-points, light settings) on 16 vCPUs (Intel Xeon), summing to 6.6 min.", "Our DFT code, r²SCAN relaxation, 2 runs (spin-polarised): 30 s (18 atoms, 160 k-points, 5 steps) and 89 s (36 atoms, 80 k-points, 4 steps) on 16 vCPUs (Intel Xeon).", "Our DFT code, r²SCAN single point with band energies (18 atoms, 350 k-points, bands at 109 k-points, spin-polarised): 74 s on 16 vCPUs (Intel Xeon).", "Our DFT code, r²SCAN single point with density of states (18 atoms, 108 k-points, 864-point k-mesh for the density of states, spin-polarised): 17 s on 16 vCPUs (AMD EPYC).", "Our DFT code, r²SCAN+SOC single point with density of states (18 atoms, 108 k-points, 864-point k-mesh for the density of states): 3.2 min on 16 vCPUs (Intel Xeon).", "Together these used 3.9 vCPU-hours."]}}